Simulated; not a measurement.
{"formula": "Cs3RbTl2H6", "space_group": "P-3m1", "property": "refractive index and optical absorption", "method": {"name": "r²SCAN+rVV10 by independent particles, moved to HSE06's gap, without excitons, local fields, phonons or spin–orbit coupling", "program": "dft", "known_error": "In our tests on 54 crystals with direct gaps over 1.2 eV, it missed the refractive index measured below the gap by 3% on average, while Abbe numbers were about a quarter too high, and absorption near the edge was often only half the measured."}, "notes": ["If p, d or f levels of Tl form a band edge, spin–orbit coupling mixes them, which can shrink the spread between polarisations.", "The onsets share the error of HSE06's gap. In our tests on 150 semiconductors to which it gave 1 to 4 eV, HSE06 missed the measured gap by 0.3 eV on average, and was up to about 1 eV too narrow in ionic ones.", "The remaining notes are on the crystal's structure and ground state.", "The gap in r²SCAN+rVV10 is typically 20 to 30% too narrow, by our tests."], "caution": "Some of these results are doubtful; see the notes after them.", "structure": {"cell": {"a": 6.546, "c": 8.206}, "sites": [["Cs", "1a", 0, 0, 0], ["Cs", "2d", "1/3", "2/3", 0.3324], ["Rb", "1b", 0, 0, 0.5], ["Tl", "2d", "1/3", "2/3", 0.8486], ["H", "6i", 0.1915, 0.8085, 0.7011]], "relaxed_in": "r²SCAN+rVV10", "starting_structure": "a calculated one from the Alexandria database"}, "values": {"refractive_index_at_long_wavelengths": 2.06, "electronic_permittivity": 4.25, "refractive_index_at_589_nm": 2.26, "refractive_index_at_589_nm_by_polarisation": {"across c": 2.28, "along c": 2.23}, "birefringence_at_long_wavelengths": 0.017, "birefringence_at_589_nm": 0.047, "abbe_number": null, "onset_of_direct_absorption_at_1_per_μm_eV": 2.53, "onset_above_band_gap_eV": 0.46, "onset_of_direct_absorption_at_10_per_μm_eV": 2.84, "direct_absorption_at_589_nm_per_μm": 0, "efficiency_of_an_ideal_solar_cell_0.5_μm_thick_by_direct_absorption_percent": 9.3}, "ground_state": {"method": "r²SCAN+rVV10", "program": "dft", "energy_above_hull_meV_per_atom": 0, "magnetic_order": "none"}, "notes_on_the_results": {"notes": ["Every transition is moved up by 0.32 eV, which makes the least direct gap 2.51 eV, as in HSE06. The band gap in HSE06 is 2.07 eV, and without phonons nothing is absorbed between the two.", "The transition across r²SCAN+rVV10's least direct gap, at Γ, is allowed: its Kane energy 2|p|²/m is 3.07 eV, as a mean over polarisations (4.6 across c and 0.00 along c). That is summed over the 2 transitions within about 0.03 eV of the lowest.", "Some polarisation reaches 1 per μm at 2.52 eV, and at 2.87 eV all of them do, a spread of 0.35 eV. By axis, it is first reached at 2.52 eV across c and 2.87 eV along c.", "Up to 10 eV, the mean ε₂, smoothed by 0.1 eV, has a peak of 4.9 at 5.7 eV.", "The mean index rises by 0.3292 from 656 to 486 nm, for an Abbe number of 3.8, which doesn't count, since the crystal absorbs at or near those wavelengths.", "Sunlight (AM1.5G) offers 13.0 mA/cm² above the band gap of 2.07 eV, of which a film 500 nm thick on a mirror, with no reflection at its front, absorbs 5.8 by direct transitions. With only the radiative loss of a perfect absorber with that gap, a film's efficiency would be 9.3%. With so indirect a gap a real film also absorbs with a phonon's help, as silicon does, and could be far more efficient.", "Spin–orbit coupling, which is left out, narrows the least direct gap by 0.19 eV, and may move the onsets by as much."]}, "run_times": {"this_property": ["HSE06 single point (12 atoms, 36 k-points): 10 s on 16 vCPUs (Intel Xeon).", "r²SCAN+rVV10 single point with independent-particle optics (12 atoms, 72 k-points, 90 bands, k·p interpolation between the k-points): 23 s on 4 vCPUs (Intel Xeon).", "r²SCAN+rVV10 single point with independent-particle optics (12 atoms, 72 k-points, 1 k-point for the optics, 22 empty bands): 15 s on 4 vCPUs (Intel Xeon).", "Together these used 5.2 vCPU-minutes."]}}